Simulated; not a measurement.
{"formula": "Tl2Y2UTe6", "space_group": "C2/m", "property": "magnetic ordering temperature, exchange couplings and magnons", "method": {"name": "r²SCAN+rVV10 fit to collinear orders' energies, with a classical Monte Carlo", "program": "The DFT code and UppASD 6.0.2", "known_error": "Our tests had too few crystals with such spins to give its error."}, "notes": ["These values belong to the calculated collinear order, which may well not be the real one, and another order would have others.", "The couplings are from the energies of collinear orders, with the relaxed crystal held. 10 runs were made, in cells of up to 22 atoms. The k-meshes have 24 to 32 points. The order's distortion, which is averaged out of the structure, is left out of these runs too. It lowers the calculated order, so the model can understate that order's stability and its ordering temperature.", "The Curie–Weiss temperature is much rougher than an ordering temperature, and can have the wrong sign where couplings compete.", "With the same couplings, quantum spins S would have mean-field and Curie–Weiss temperatures (S + 1)/S times as large as these classical ones.", "The remaining notes are on the crystal's structure and ground state.", "A partly filled 5f shell has several states in r²SCAN, and a calculation can end in one that is up to 0.1 eV per atom above the lowest, with another gap and another ranking of the magnetic orders.", "The ground state's moments on uranium are the spins alone, without the orbital moments that spin–orbit coupling brings. The real moments on uranium, and their order, may be quite different, or they may vanish.", "With moments on an open 5f shell, the gap in r²SCAN+rVV10 was typically one to two thirds of HSE06's in our tests, both without spin–orbit coupling, which may narrow them.", "With spin–orbit coupling a gap in r²SCAN+rVV10 is usually too narrow, so it needn't be nearer the real one than the gap without.", "r²SCAN+rVV10 can choose the wrong magnetic order, or give one to a crystal that really has none."], "caution": "Some of these results are doubtful; see the notes after them.", "structure": {"cell": {"a": 7.58, "b": 13.216, "c": 8.473, "beta": 107.76}, "sites": [["Tl", "4g", 0, 0.1661, 0], ["Y", "4h", 0, 0.3315, 0.5], ["U", "2c", 0, 0, 0.5], ["Te", "4i", 0.2606, 0, 0.284], ["Te", "8j", 0.2402, 0.1649, 0.7175]], "relaxed_in": "r²SCAN+rVV10", "starting_structure": "a calculated one from the Alexandria database"}, "values": {"neel_temperature_K": null}, "ground_state": {"method": "r²SCAN+rVV10", "program": "dft", "energy_above_hull_meV_per_atom": 40, "magnetic_order": "antiferromagnetic"}, "notes_on_the_results": {"notes": ["Because of the f moments of U, none of the figures below is given as a value.", "They are fitted to E = −Σ J e·e over pairs of unit vectors, so a positive J favours parallel spins. There are 3 couplings, out to 8.5 Å, which take in those of longer bonds. Of the couplings, 1 is too small to tell from none, and taken as none. The fit misses the energies by 0.06 meV per spin, where those energies span 3.1 meV per spin. So large a misfit could hide weak couplings that matter, so the results are rough. The spins are U 2.0 μB, by the orders' net moments. Spin–orbit coupling is left out, and the functional describes the f moments of U badly, so what follows may be far from the truth. One of the orders lies 1.8 meV per spin below the calculated order.", "The chief couplings in meV, each with the first atom's number of such neighbours and how their spins lie: U–U +0.16 (2 at 7.58 Å, opposed), −0.75 (4 at 7.62 Å, half opposed).", "All of one atom's couplings add up to: U −0.32 meV. In such a sum each counts as positive where it favours this order. In the model, parallel spins lie 1.2 meV per spin above this order, with the structure held.", "Cooled in UppASD, the model ends in a spiral or canted state, 1.8 meV per spin below this order. In that state the U–U pairs at 7.58 Å that are opposed in this order have a mean cosine of +1.00, and the U–U pairs at 7.62 Å that are parallel in this order have a mean cosine of −1.00.", "In a classical Monte Carlo (UppASD) the cooled state orders at 5.8 K, against 13 K in mean field. That state isn't the collinear order that was calculated. In one direction its order has next to no stiffness, since its layers or chains are hardly coupled or since couplings cancel, and a lone layer or chain of such spins never quite orders. So the Monte Carlo's figure is only an estimate: the temperature at which the order spreads across the finite sample that was simulated, or across one of its layers. Whether and where the real crystal orders would depend on its anisotropy and on quantum fluctuations, which are left out. The Curie–Weiss temperature is −10 K for these classical spins.", "The remaining notes are on the crystal's structure and ground state.", "In its magnetic order, a distortion strains the crystal by up to 0.4%, which is averaged out in the structure that is given.", "The ground state's band edges weren't searched for again with spin–orbit coupling, so its gap with that may be too wide."]}, "run_times": {"this_property": ["r²SCAN+rVV10 single point, 10 runs (22 atoms, spin-polarised): from 23 s (24 k-points) to 1.7 min (32 k-points) on 16 vCPUs, summing to 11 min.", "UppASD, classical Heisenberg Monte Carlo temperature scan with the model's ground state (2 spins and 6 couplings per cell, supercells of some thousands of spins): 55 s on 16 vCPUs (AMD EPYC).", "Together these used 3.0 vCPU-hours."]}}